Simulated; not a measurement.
{"material": "WIr₃ on Ga₂AsSb(001)", "family": "metallic compounds on III–V and II–VI semiconductors", "design": {"semiconductor": "Ga2AsSb", "face": "(001)", "contact": "WIr3"}, "name": "WIr₃ on Ga₂AsSb(001)", "semiconductor": "Ga2AsSb", "semiconductor_face": "(001)", "contact": "WIr3", "contact_structure": "relaxed from COD 1538094", "contact_space_group": "P6_3/mmc", "spin": "none, so any magnetic order is left out", "terminating_element": null, "segregated_element": null, "method": "Periodic cells of alternating semiconductor and contact, each with two interfaces and its own orientation of the contact, which takes the strain. The learned potential PET-MAD chose each cell's endings and arrangement. Our DFT code then relaxed all but the semiconductor's middle in r²SCAN (PAW, 480 eV). A barrier joins r²SCAN's Fermi level to the bulk's HSE06 band edges through the electrostatic potential in that middle, with spin–orbit coupling in the valence edge. It and the interface energy are means of the cell's two interfaces. The interface energy is against the bulk semiconductor and the strained contact, whose strain energy is the learned potential's, at the chemical potentials given, which are in the middle of any range that is left free, and against the pure element for any added atoms. That with no reservoir has each cell at the potentials that favour it least, of those that the two crystals allow with the difference between the two mixed elements held as given. A relaxation has settled once its forces are under 0.12 eV/Å and the next step promises under 0.03 eV, or once they are under 0.35 eV/Å and two steps have gained under 0.03 eV.", "check_against_measurements": {"summary": "This method failed its comparison with measurements on such contacts. Against 47 published barriers of cleanly laid contacts on III–V crystals, nearly all pure metals and two on an antimony-covered face, it was 0.30 eV off (root mean square), and 0.19 eV too low on average. The difference between two contacts on one crystal was 0.22 eV off, which is worse than the 0.17 eV of predicting none, though the difference between two semiconductors under one metal did beat that. These compounds, the ordered alloys and interface energies are unchecked. So these values are this method's, and aren't known to be a real contact's.", "properties": {}}, "notes": ["with one cell, the barrier is that of the arrangement found, and another search could give a different one", "arsenic's chemical potential is against its layers as r²SCAN relaxed them, which lie much further apart than in grey arsenic", "every interface is clean and at 0 K; the search lets the outer 3 to 4 Å of each crystal mix, which for a reactive metal can take up most or all of the contact, as that may be only 11 Å thick", "the search is short and can miss the lowest arrangement, and the barriers have no image lowering or band bending", "the k-mesh is shifted to leave out the zone's centre, so states at a band's very edge aren't sampled; a negative barrier means that the Fermi level lies in the band, and its size is rough", "VASP supplied the band edges' small steps from the k-mesh to the true extrema, and the spin–orbit shift", "the two mixed elements' chemical potentials differ as the energies of formation of GaAs and GaSb do, or as nearly as the contact allows", "Ga₂AsSb is an ordered crystal, which stands for the alloy with equal parts", "a parent compound's calculated gap is 0.2 to 0.4 eV too narrow, so this crystal's is probably narrower than the real alloy's"], "caution": "Some of these results are doubtful; see the notes after them.", "electron_barrier_eV": 0.27, "hole_barrier_eV": 0.15, "hse06_band_gap_eV": 0.41, "interface_energy_J_per_m2": 1.05, "interface_energy_with_no_reservoir_J_per_m2": 1.2, "values_are": "means over the cells", "cells_without_a_result": 0, "barrier_standard_error_eV": 0.27, "barrier_standard_error_is": "from the difference between a cell's two interfaces", "chemical_potentials_against_the_elements_eV": {"Ga": -0.2, "As": -0.63, "Sb": -0.2, "W": -0.73, "Ir": -0.24}, "cells": [{"contact_face": "(11-20)", "contact_strains_percent": [6.2, -2.1], "area_angstrom2": 87.2, "formula": "As20Ga47Ir66Sb26W20", "electron_barrier_eV": 0.27, "hole_barrier_eV": 0.15, "interface_energy_J_per_m2": 1.05, "rough_electron_barriers_at_the_semiconductors_upper_and_lower_faces_from_the_field_in_its_middle_eV": [0.54, -0.01], "k_mesh": [4, 4, 1], "largest_force_eV_per_angstrom": 0.107, "relaxation_settled": true, "thickest_mixed_layer_angstrom": 1.3, "contact_atoms": 86, "contact_atoms_over_3.6_angstrom_from_the_semiconductors": 53, "structure_from_the_learned_potential": {"lattice_angstrom": [[4.176, 8.351, 0.0], [-8.351, 4.176, 0.0], [-2.066, -1.496, 41.439]], "species": ["Ir", "Ir", "Ir", "Ir", "Ir", "Ir", "Ir", "Ir", "Ir", "W", "W", "W", "W", "Ir", "Ir", "Ir", "Ga", "Ga", "Ir", "Ir", "Ga", "Ir", "Ir", "Ir", "Ga", "Ga", "Ir", "Sb", "Sb", "Sb", "Sb", "Sb", "Sb", "Ga", "Ga", "Ga", "Ga", "Ga", "As", "As", "As", "As", "As", "Ga", "Ga", "Ga", "Ga", "Ga", "Sb", "Sb", "Sb", "Sb", "Sb", "Ga", "Ga", "Ga", "Ga", "Ga", "As", "As", "As", "As", "As", "Ga", "Ga", "Ga", "Ga", "Ga", "Sb", "Sb", "Sb", "Sb", "Sb", "Ga", "Ga", "Ga", "Ga", "Ga", "As", "As", "As", "As", "As", "Ga", "Ga", "Ga", "Ga", "Ga", "Sb", "Sb", "Sb", "Sb", "Sb", "Ga", "Ga", "Ga", "Ga", "Ga", "As", "As", "As", "As", "As", "Ga", "Ga", "Ga", "Ga", "Sb", "Ga", "Sb", "Sb", "Sb", "Sb", "Ga", "Ga", "Ir", "Ir", "Ir", "Ir", "Ir", "Ir", "Ir", "Ir", "W", "W", "Ir", "W", "Ir", "W", "Ir", "Ir", "Ir", "Ir", "Ir", "Ir", "Ir", "Ir", "Ir", "Ir", "Ir", "Ir", "W", "W", "Ir", "Ir", "W", "W", "Ir", "Ir", "Ir", "Ir", "Ir", "Ir", "Ir", "Ir", "Ir", "Ir", "W", "W", "Ir", "Ir", "W", "W", "Ir", "Ir", "Ir", "Ir", "Ir", "Ir", "Ir", "Ir", "Ir", "Ir", "W", "W", "Ir", "Ir", "W", "W"], "cartesian_positions_angstrom": [[-0.014, 6.628, -15.424], [-4.222, 8.688, -15.383], [-6.254, 4.488, -15.328], [2.406, 7.968, -15.346], [0.256, 3.817, -15.365], [-3.896, 5.913, -15.35], [-1.796, 10.092, -15.28], [-2.107, 2.357, -15.254], [-1.813, 4.93, -14.047], [-5.968, 7.049, -14.016], [-2.148, 7.639, -14.014], [-4.125, 3.37, -13.927], [-3.884, 11.088, -13.931], [2.035, 5.574, -13.981], [0.275, 8.995, -13.938], [0.052, 1.383, -13.907], [-0.059, 6.405, -12.78], [2.19, 7.925, -12.715], [-4.177, 8.747, -12.719], [0.216, 3.778, -12.694], [-6.186, 4.495, -12.621], [-4.004, 5.901, -12.612], [-1.738, 10.154, -12.532], [-2.086, 2.155, -12.431], [-2.34, 4.409, -11.597], [2.145, 4.503, -11.387], [-0.004, 0.087, -11.402], [-2.267, 7.546, -11.226], [-3.7, 10.242, -10.615], [0.11, 10.383, -10.611], [-0.07, 2.474, -10.494], [-5.073, 6.237, -10.174], [0.504, 6.224, -10.088], [-0.005, 0.027, -8.865], [-4.295, 4.076, -8.798], [0.161, 8.459, -8.7], [-4.096, 8.279, -8.646], [-0.086, 4.237, -8.456], [-6.329, 4.111, -7.347], [2.1, 4.185, -7.233], [2.188, 8.401, -7.311], [-2.227, 4.189, -7.288], [-1.981, 8.356, -7.321], [-2.101, 10.422, -5.916], [-6.266, 6.226, -5.917], [2.096, 6.29, -5.897], [-2.081, 2.112, -5.9], [-2.09, 6.287, -5.912], [-4.176, 2.088, -4.326], [-4.176, 6.264, -4.326], [-4.176, 10.439, -4.326], [0.0, 2.088, -4.326], [0.0, 6.264, -4.326], [-4.176, 4.176, -2.748], [-4.176, 8.351, -2.748], [0.0, 0.0, -2.748], [0.0, 4.176, -2.748], [0.0, 8.351, -2.748], [-6.264, 4.176, -1.374], [2.088, 4.176, -1.374], [2.088, 8.351, -1.374], [-2.088, 4.176, -1.374], [-2.088, 8.351, -1.374], [-2.088, 10.439, 0.0], [-6.264, 6.264, 0.0], [2.088, 6.264, 0.0], [-2.088, 2.088, 0.0], [-2.088, 6.264, 0.0], [-4.176, 2.088, 1.579], [-4.176, 6.264, 1.579], [-4.176, 10.439, 1.579], [0.0, 2.088, 1.579], [0.0, 6.264, 1.579], [-4.176, 4.176, 3.158], [-4.176, 8.351, 3.158], [0.0, 0.0, 3.158], [0.0, 4.176, 3.158], [0.0, 8.351, 3.158], [-6.264, 4.176, 4.531], [2.088, 4.176, 4.531], [2.088, 8.351, 4.531], [-2.088, 4.176, 4.531], [-2.088, 8.351, 4.531], [-2.085, 10.447, 5.93], [-6.276, 6.258, 5.921], [2.068, 6.253, 5.915], [-2.086, 2.1, 5.883], [-2.06, 6.263, 5.927], [-4.133, 2.167, 7.478], [-4.169, 6.188, 7.482], [-0.04, 2.018, 7.486], [-4.202, 10.494, 7.491], [0.015, 6.208, 7.557], [-4.165, 8.332, 8.941], [0.203, 8.424, 9.004], [-0.09, 4.023, 9.149], [4.141, 8.348, 9.199], [-4.253, 4.183, 9.218], [-2.01, 8.413, 10.155], [-6.254, 8.288, 10.354], [-6.326, 4.38, 10.546], [-2.099, 4.255, 10.66], [2.096, 8.547, 10.643], [1.399, 6.307, 11.293], [-1.144, 6.446, 11.358], [-2.24, 10.479, 11.372], [-6.044, 7.976, 12.747], [-4.329, 10.081, 13.006], [-2.235, 3.525, 13.05], [-4.863, 2.623, 13.471], [-4.32, 5.732, 13.6], [0.381, 1.19, 13.617], [-1.698, 7.592, 13.829], [0.231, 4.595, 13.931], [1.932, 8.078, 14.0], [-6.293, 7.141, 15.103], [-2.078, 5.106, 15.124], [-1.755, 2.215, 15.145], [-3.816, 8.626, 15.2], [-4.219, 11.426, 15.207], [-5.926, 4.358, 15.19], [-0.027, 9.23, 15.228], [0.355, 6.565, 15.32], [-2.115, 10.314, 16.485], [2.432, 5.43, 16.497], [-0.011, 4.049, 16.531], [-4.186, 6.131, 16.503], [-3.82, 3.341, 16.536], [0.323, 1.291, 16.532], [-1.781, 7.526, 16.612], [2.08, 8.233, 16.628], [-2.105, 5.07, 17.875], [-1.747, 2.324, 17.887], [-6.262, 7.183, 17.865], [-0.004, 9.284, 17.924], [-5.935, 4.399, 17.896], [-4.18, 11.352, 17.922], [-3.851, 8.578, 17.924], [0.313, 6.484, 17.951], [-2.116, 10.322, 19.251], [-4.204, 6.149, 19.248], [2.079, 8.22, 19.289], [-0.009, 4.05, 19.243], [0.353, 1.26, 19.26], [2.435, 5.435, 19.248], [-3.846, 3.36, 19.222], [-1.756, 7.538, 19.279], [-5.928, 4.404, 20.62], [-3.846, 8.576, 20.642], [-4.18, 11.354, 20.651], [-6.277, 7.185, 20.61], [-0.011, 9.271, 20.661], [-2.099, 5.096, 20.628], [-1.759, 2.312, 20.634], [0.339, 6.487, 20.665], [2.076, 8.235, 22.018], [-0.026, 4.058, 21.992], [-2.089, 10.31, 22.013], [-4.19, 6.141, 21.984], [-3.839, 3.349, 21.994], [-1.737, 7.536, 22.02], [0.331, 1.277, 21.987], [2.423, 5.444, 22.009], [-1.758, 2.315, 23.344], [0.342, 6.494, 23.372], [0.003, 9.269, 23.392], [-2.112, 5.096, 23.334], [-4.169, 11.348, 23.394], [-6.276, 7.194, 23.347], [-5.944, 4.397, 23.368], [-3.834, 8.582, 23.394], [-2.085, 10.313, 24.8], [-4.215, 6.156, 24.722], [2.096, 8.206, 24.798], [-0.015, 4.064, 24.72], [0.323, 1.259, 24.75], [2.45, 5.454, 24.77], [-3.856, 3.373, 24.724], [-1.752, 7.54, 24.775]]}, "structure_relaxed_in_r2scan": {"lattice_angstrom": [[4.176, 8.351, 0.0], [-8.351, 4.176, 0.0], [-2.064, -1.514, 41.378]], "species": ["Ir", "Ir", "Ir", "Ir", "Ir", "Ir", "Ir", "Ir", "Ir", "W", "W", "W", "W", "Ir", "Ir", "Ir", "Ga", "Ga", "Ir", "Ir", "Ga", "Ir", "Ir", "Ir", "Ga", "Ga", "Ir", "Sb", "Sb", "Sb", "Sb", "Sb", "Sb", "Ga", "Ga", "Ga", "Ga", "Ga", "As", "As", "As", "As", "As", "Ga", "Ga", "Ga", "Ga", "Ga", "Sb", "Sb", "Sb", "Sb", "Sb", "Ga", "Ga", "Ga", "Ga", "Ga", "As", "As", "As", "As", "As", "Ga", "Ga", "Ga", "Ga", "Ga", "Sb", "Sb", "Sb", "Sb", "Sb", "Ga", "Ga", "Ga", "Ga", "Ga", "As", "As", "As", "As", "As", "Ga", "Ga", "Ga", "Ga", "Ga", "Sb", "Sb", "Sb", "Sb", "Sb", "Ga", "Ga", "Ga", "Ga", "Ga", "As", "As", "As", "As", "As", "Ga", "Ga", "Ga", "Ga", "Sb", "Ga", "Sb", "Sb", "Sb", "Sb", "Ga", "Ga", "Ir", "Ir", "Ir", "Ir", "Ir", "Ir", "Ir", "Ir", "W", "W", "Ir", "W", "Ir", "W", "Ir", "Ir", "Ir", "Ir", "Ir", "Ir", "Ir", "Ir", "Ir", "Ir", "Ir", "Ir", "W", "W", "Ir", "Ir", "W", "W", "Ir", "Ir", "Ir", "Ir", "Ir", "Ir", "Ir", "Ir", "Ir", "Ir", "W", "W", "Ir", "Ir", "W", "W", "Ir", "Ir", "Ir", "Ir", "Ir", "Ir", "Ir", "Ir", "Ir", "Ir", "W", "W", "Ir", "Ir", "W", "W"], "cartesian_positions_angstrom": [[0.01, 6.657, -15.392], [-4.193, 8.687, -15.364], [-6.257, 4.468, -15.311], [2.402, 7.968, -15.311], [0.253, 3.779, -15.351], [-3.902, 5.924, -15.322], [-1.818, 10.08, -15.268], [-2.092, 2.391, -15.24], [-1.803, 4.952, -14.057], [-5.979, 7.028, -13.971], [-2.135, 7.642, -13.984], [-4.127, 3.388, -13.916], [-3.894, 11.085, -13.907], [2.033, 5.519, -13.99], [0.286, 9.048, -13.951], [0.06, 1.387, -13.904], [-0.036, 6.392, -12.755], [2.164, 7.901, -12.704], [-4.197, 8.738, -12.703], [0.193, 3.758, -12.692], [-6.166, 4.493, -12.612], [-3.962, 5.902, -12.586], [-1.743, 10.128, -12.522], [-2.114, 2.138, -12.43], [-2.301, 4.398, -11.597], [2.137, 4.371, -11.346], [-0.003, 0.048, -11.41], [-2.18, 7.575, -11.231], [-3.738, 10.204, -10.597], [0.089, 10.402, -10.592], [-0.096, 2.442, -10.492], [-5.029, 6.258, -10.139], [0.66, 6.26, -10.047], [-0.018, 0.005, -8.876], [-4.322, 4.077, -8.772], [0.147, 8.478, -8.684], [-4.096, 8.266, -8.595], [-0.088, 4.269, -8.493], [-6.35, 4.093, -7.333], [2.091, 4.187, -7.227], [2.185, 8.42, -7.299], [-2.23, 4.198, -7.298], [-1.981, 8.352, -7.29], [-2.099, 10.412, -5.896], [-6.265, 6.217, -5.916], [2.093, 6.301, -5.898], [-2.081, 2.126, -5.896], [-2.09, 6.275, -5.903], [-4.176, 2.088, -4.326], [-4.176, 6.264, -4.326], [-4.176, 10.439, -4.326], [0.0, 2.088, -4.326], [0.0, 6.264, -4.326], [-4.176, 4.176, -2.748], [-4.176, 8.351, -2.748], [0.0, 0.0, -2.748], [0.0, 4.176, -2.748], [0.0, 8.351, -2.748], [-6.264, 4.176, -1.374], [2.088, 4.176, -1.374], [2.088, 8.351, -1.374], [-2.088, 4.176, -1.374], [-2.088, 8.351, -1.374], [-2.088, 10.439, 0.0], [-6.264, 6.264, 0.0], [2.088, 6.264, 0.0], [-2.088, 2.088, 0.0], [-2.088, 6.264, 0.0], [-4.176, 2.088, 1.579], [-4.176, 6.264, 1.579], [-4.176, 10.439, 1.579], [0.0, 2.088, 1.579], [0.0, 6.264, 1.579], [-4.176, 4.176, 3.158], [-4.176, 8.351, 3.158], [0.0, 0.0, 3.158], [0.0, 4.176, 3.158], [0.0, 8.351, 3.158], [-6.264, 4.176, 4.531], [2.088, 4.176, 4.531], [2.088, 8.351, 4.531], [-2.088, 4.176, 4.531], [-2.088, 8.351, 4.531], [-2.085, 10.448, 5.934], [-6.279, 6.26, 5.923], [2.074, 6.252, 5.913], [-2.088, 2.1, 5.876], [-2.064, 6.262, 5.93], [-4.131, 2.188, 7.471], [-4.174, 6.186, 7.479], [-0.046, 2.007, 7.477], [-4.2, 10.503, 7.483], [0.018, 6.213, 7.545], [-4.161, 8.336, 8.92], [0.187, 8.434, 8.977], [-0.104, 4.031, 9.112], [4.133, 8.347, 9.196], [-4.266, 4.19, 9.222], [-2.021, 8.446, 10.139], [-6.276, 8.349, 10.314], [-6.338, 4.409, 10.549], [-2.097, 4.307, 10.647], [2.084, 8.609, 10.63], [1.39, 6.365, 11.29], [-1.161, 6.499, 11.356], [-2.29, 10.505, 11.388], [-6.137, 7.934, 12.706], [-4.375, 10.046, 12.994], [-2.298, 3.507, 13.031], [-4.848, 2.665, 13.438], [-4.283, 5.924, 13.669], [0.395, 1.128, 13.668], [-1.634, 7.679, 13.833], [0.171, 4.534, 13.983], [1.954, 8.091, 13.995], [-6.328, 7.202, 15.126], [-2.082, 5.073, 15.16], [-1.721, 2.219, 15.162], [-3.812, 8.549, 15.18], [-4.232, 11.346, 15.228], [-5.88, 4.376, 15.2], [0.01, 9.264, 15.243], [0.393, 6.569, 15.32], [-2.095, 10.32, 16.47], [2.425, 5.43, 16.489], [-0.016, 4.05, 16.561], [-4.186, 6.118, 16.514], [-3.811, 3.342, 16.555], [0.341, 1.263, 16.521], [-1.772, 7.508, 16.609], [2.097, 8.252, 16.627], [-2.095, 5.068, 17.895], [-1.738, 2.33, 17.906], [-6.253, 7.178, 17.876], [0.008, 9.267, 17.943], [-5.932, 4.385, 17.891], [-4.165, 11.349, 17.92], [-3.842, 8.578, 17.896], [0.321, 6.478, 17.952], [-2.104, 10.313, 19.239], [-4.19, 6.139, 19.237], [2.096, 8.225, 19.268], [0.003, 4.043, 19.24], [0.359, 1.253, 19.256], [2.451, 5.434, 19.239], [-3.838, 3.348, 19.22], [-1.758, 7.528, 19.257], [-5.917, 4.386, 20.614], [-3.828, 8.579, 20.626], [-4.18, 11.334, 20.638], [-6.268, 7.182, 20.599], [-0.009, 9.266, 20.649], [-2.099, 5.095, 20.619], [-1.744, 2.301, 20.625], [0.354, 6.487, 20.65], [2.085, 8.223, 22.0], [-0.016, 4.04, 21.966], [-2.086, 10.306, 21.997], [-4.188, 6.14, 21.969], [-3.833, 3.347, 21.974], [-1.735, 7.53, 21.994], [0.344, 1.26, 21.971], [2.43, 5.432, 21.988], [-1.744, 2.307, 23.318], [0.344, 6.475, 23.347], [0.001, 9.266, 23.356], [-2.105, 5.096, 23.308], [-4.172, 11.345, 23.37], [-6.276, 7.18, 23.315], [-5.932, 4.393, 23.337], [-3.816, 8.587, 23.353], [-2.076, 10.302, 24.769], [-4.204, 6.135, 24.687], [2.092, 8.193, 24.774], [-0.022, 4.042, 24.711], [0.319, 1.228, 24.721], [2.439, 5.424, 24.736], [-3.836, 3.357, 24.707], [-1.735, 7.534, 24.757]]}}], "notes_on_the_results": {"notes": ["at electron barriers under 0.19 eV the Fermi level is inside r²SCAN's own conduction band, whose electrons may hold the barrier up", "at hole barriers under −0.03 eV the Fermi level is inside r²SCAN's own valence band, whose holes may hold the barrier up", "the search could add or remove atoms at the chemical potentials given, as if from a reservoir, and the interface energy includes what that gained; had the two crystals been their only source, with pure elements left over or the alloy's proportions shifted, the same cells would give 1.20 J/m², or less if those elements reacted in turn", "along (001) this ordered alloy is a stack of pure planes, and the search tried only three of each face's four endings, so which parent compound's layer meets the contact, and a surplus of up to a plane, may come from that limit or from only a slight preference"]}, "run_times": ["structure search with the learned potential PET-MAD, 2 runs (165 to 179 atoms): 1,068 to 1,101 s each on 16 vCPUs (AMD EPYC).", "r²SCAN relaxation in our DFT code (179 atoms): 354 s on 60 vCPUs (AMD EPYC).", "r²SCAN single point in our DFT code (179 atoms): 706 s on 60 vCPUs (AMD EPYC)."]}